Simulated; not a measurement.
{"material": "amorphous Hf₀.₈Mg₀.₂O₁.₈ on Si", "family": "amorphous insulators on silicon, germanium and other cubic channels", "design": {"channel": "Si", "host": "Hf", "guest": "Mg", "share": 0.2, "nitrogen": 0}, "what": "one periodic stack of amorphous Hf₀.₈Mg₀.₂O₁.₈ and Si(001), with two interfaces", "formula": "Hf32Mg8O88Si88", "method": "A stack is periodic, with two abrupt interfaces on Si(001), and has no native oxide, interlayer, hydrogen or fixed charge. The insulator has just enough extra anions to take the electrons of the faces' cut bonds. The insulator was melted and quenched between the faces by the learned potential PET-MAD, with every mass set to 25 u, under restraints that keep the channel whole, its back bonds free of anions, the anions apart and the film unpolarised. Then r²SCAN relaxed it for up to about eight steps at one k-point, with the channel's inner planes held, and lined up the two sides by the potentials at their atoms. The insulator's edges are medians over 6 cells of the glass alone, which PET-MAD quenched and r²SCAN relaxed. They are from PBE0 with 1/ε∞ of exact exchange, in one snapshot of PET-MAD's zero-point and 300 K vibrations. The channel's edges are HSE06's at r²SCAN's lattice, with the valence edge raised as spin–orbit coupling raises r²SCAN's. The code is our DFT code, but for the channel's lattice and spin–orbit shift and the glass's ε∞, which are VASP's.", "check_against_measurements": {"summary": "This method failed its check, against internal photoemission from one group on 12 channels and photoemission from seven groups on silicon. Between channels, a change in the insulator's conduction edge over the channel's valence edge was 0.68 eV off (root mean square), where 0.5 was allowed and predicting no change gives 0.70. A change of insulator was 0.69 eV off for electrons, against 0.64, and 0.87 for holes, against 0.92. Without silica, both were about twice as far off as predicting no change. Against internal photoemission, the conduction edges of insulators other than silica lay 0.5 eV too low on silicon, on average, and 0.5 eV too high on germanium. Barriers for holes were 0.7 eV too high on average, and Al₂O₃'s and HfO₂'s on silicon 0.9 to 2.3 eV too high. Nine of the alloy channels weren't compared, SiGe among them. The channel's gap, which the barrier for electrons subtracts, is unchecked, as are the density, the permittivity and the bonds.", "properties": {}}, "caveats": ["The potential feels no long-range field, and it sets where the ions near the interface end up, and so the interface's dipole. Melting eight pairs again in r²SCAN moved their mean barriers by up to 0.7 eV, and the standard errors leave that out.", "A stack has a gap if r²SCAN gives it over 0.3 eV at its one k-point. The others are averaged in, and the mean is unsound if they are the majority.", "By our own rule, a cell is partly crystallised if its cations' strongest Bragg peak is over half a perfect crystal's. Glassy ones have 0.15 to 0.4 of it, and some lie between.", "The hybrid's gaps of these glasses can miss those of real films by about 2 eV either way. Silica's is 9.9 eV against a measured 8.9 (Afanas'ev and Stesmans, 2000)."], "against_photoemission": "This very pair wasn't compared. In the check's HfO₂ on Si, the insulator's conduction edge over the channel's valence edge is 0.65 eV below the median of 3 series of measurements (whose values span 0.1 eV), and the barrier for holes is 1.12 eV above the median of 6 series of measurements (whose values span 0.6 eV). In the check's Hf₀.₉Si₀.₁O₂ on Si, the insulator's conduction edge over the channel's valence edge is 0.25 eV below one group's measured value, and the barrier for holes is 0.63 eV above one group's measured value. This design may miss by another amount.", "this_stack": {"electron_barrier_ev": 1.401, "hole_barrier_ev": 3.67, "r2scan_gap_at_one_k_point_ev": 0.872}, "mean_of_all_stacks": {"electron_barrier_ev": 1.671, "hole_barrier_ev": 3.401, "percent_with_a_gap": 90.0}, "partly_crystallised": false, "strongest_bragg_peak_of_the_cations": 0.412, "mean_atom_of_the_channel_faces": {"bonds_to_insulator_anions": 2.0, "bonds_to_insulator_cations": 0.062, "bonds_along_the_face": 0.0, "share_with_under_four_bonds": 0.0}, "largest_force_left_ev_angstrom": 0.105, "quench_ps": 13.8, "structure_from_learned_potential": {"lattice_angstrom": [[10.88, 0.0, 0.0], [0.0, 10.88, 0.0], [0.0, 0.0, 29.927]], "sites_fractional": [["Si", 0.9691, 0.981, 0.4636], ["Si", 0.2766, 0.2641, 0.4605], ["Si", 0.0151, 0.5134, 0.4466], ["Si", 0.2183, 0.7165, 0.4642], ["Si", 0.5258, 0.0116, 0.4578], ["Si", 0.7294, 0.2227, 0.4582], ["Si", 0.4844, 0.4677, 0.4617], ["Si", 0.7824, 0.7575, 0.4538], ["Si", 0.1349, 0.3669, 0.4101], ["Si", 0.3832, 0.1249, 0.4126], ["Si", 0.1244, 0.8764, 0.4176], ["Si", 0.3755, 0.6211, 0.4172], ["Si", 0.6244, 0.3699, 0.4114], ["Si", 0.8748, 0.1202, 0.4121], ["Si", 0.6293, 0.8673, 0.4121], ["Si", 0.8836, 0.6299, 0.4023], ["Si", 0.0004, 0.2473, 0.3656], ["Si", 0.2499, 1.0, 0.3681], ["Si", 0.0099, 0.76, 0.3628], ["Si", 0.2542, 0.5006, 0.3656], ["Si", 0.501, 0.2484, 0.3639], ["Si", 0.7484, 0.9982, 0.3649], ["Si", 0.4979, 0.746, 0.3672], ["Si", 0.7481, 0.4991, 0.364], ["Si", 0.125, 0.125, 0.3181], ["Si", 0.375, 0.375, 0.3181], ["Si", 0.125, 0.625, 0.3181], ["Si", 0.375, 0.875, 0.3181], ["Si", 0.625, 0.125, 0.3181], ["Si", 0.875, 0.375, 0.3181], ["Si", 0.625, 0.625, 0.3181], ["Si", 0.875, 0.875, 0.3181], ["Si", 0.0, 0.0, 0.2727], ["Si", 0.25, 0.25, 0.2727], ["Si", 0.0, 0.5, 0.2727], ["Si", 0.25, 0.75, 0.2727], ["Si", 0.5, 0.0, 0.2727], ["Si", 0.75, 0.25, 0.2727], ["Si", 0.5, 0.5, 0.2727], ["Si", 0.75, 0.75, 0.2727], ["Si", 0.125, 0.375, 0.2272], ["Si", 0.375, 0.125, 0.2272], ["Si", 0.125, 0.875, 0.2272], ["Si", 0.375, 0.625, 0.2272], ["Si", 0.625, 0.375, 0.2272], ["Si", 0.875, 0.125, 0.2272], ["Si", 0.625, 0.875, 0.2272], ["Si", 0.875, 0.625, 0.2272], ["Si", 0.0, 0.25, 0.1818], ["Si", 0.25, 0.0, 0.1818], ["Si", 0.0, 0.75, 0.1818], ["Si", 0.25, 0.5, 0.1818], ["Si", 0.5, 0.25, 0.1818], ["Si", 0.75, 0.0, 0.1818], ["Si", 0.5, 0.75, 0.1818], ["Si", 0.75, 0.5, 0.1818], ["Si", 0.125, 0.125, 0.1363], ["Si", 0.375, 0.375, 0.1363], ["Si", 0.125, 0.625, 0.1363], ["Si", 0.375, 0.875, 0.1363], ["Si", 0.625, 0.125, 0.1363], ["Si", 0.875, 0.375, 0.1363], ["Si", 0.625, 0.625, 0.1363], ["Si", 0.875, 0.875, 0.1363], ["Si", 0.0004, 0.9994, 0.0924], ["Si", 0.2473, 0.2543, 0.0911], ["Si", 0.0033, 0.4985, 0.0888], ["Si", 0.2533, 0.7463, 0.0898], ["Si", 0.5041, 0.9982, 0.0894], ["Si", 0.7522, 0.2473, 0.0891], ["Si", 0.5011, 0.4991, 0.0917], ["Si", 0.7486, 0.7536, 0.0922], ["Si", 0.1302, 0.376, 0.0402], ["Si", 0.3753, 0.129, 0.0483], ["Si", 0.127, 0.8773, 0.048], ["Si", 0.3808, 0.6199, 0.0437], ["Si", 0.6273, 0.379, 0.0458], ["Si", 0.8809, 0.119, 0.0441], ["Si", 0.634, 0.8753, 0.0422], ["Si", 0.8757, 0.6328, 0.0483], ["Si", 0.0252, 0.2214, 0.9988], ["Si", 0.2353, 0.0197, 0.0045], ["Si", 0.9943, 0.7634, 0.0029], ["Si", 0.285, 0.4761, 0.9947], ["Si", 0.4877, 0.2635, 0.0032], ["Si", 0.7884, 0.9708, 0.996], ["Si", 0.5247, 0.7286, 0.0002], ["Si", 0.7371, 0.5263, 0.0035], ["O", 0.0756, 0.3444, 0.6505], ["O", 0.3551, 0.4488, 0.6965], ["O", 0.3902, 0.3653, 0.9787], ["O", 0.4841, 0.9648, 0.5068], ["O", 0.2138, 0.4349, 0.777], ["O", 0.0869, 0.6416, 0.7139], ["Hf", 0.6333, 0.134, 0.9071], ["O", 0.2764, 0.0097, 0.8622], ["O", 0.5403, 0.7596, 0.7866], ["Hf", 0.3985, 0.8725, 0.7615], ["Hf", 0.9094, 0.3026, 0.6823], ["O", 0.3931, 0.3173, 0.6092], ["Hf", 0.6199, 0.8794, 0.837], ["O", 0.9851, 0.118, 0.6853], ["O", 0.75, 0.0162, 0.946], ["O", 0.7582, 0.2776, 0.5088], ["Hf", 0.5014, 0.988, 0.5722], ["O", 0.7886, 0.8202, 0.8054], ["O", 0.1794, 0.3558, 0.5746], ["O", 0.6319, 0.6241, 0.9807], ["Hf", 0.8587, 0.66, 0.8361], ["O", 0.2269, 0.2007, 0.791], ["O", 0.1325, 0.1198, 0.9882], ["Hf", 0.6378, 0.415, 0.8451], ["O", 0.5404, 0.2073, 0.696], ["O", 0.7463, 0.5228, 0.7959], ["O", 0.2399, 0.5517, 0.8507], ["O", 0.8923, 0.4741, 0.646], ["O", 0.2615, 0.5248, 0.9437], ["Hf", 0.3758, 0.1521, 0.8343], ["O", 0.9948, 0.0519, 0.5091], ["O", 0.0925, 0.6032, 0.5914], ["O", 0.5644, 0.4839, 0.5075], ["O", 0.8753, 0.0254, 0.5988], ["O", 0.273, 0.2904, 0.8702], ["Hf", 0.1363, 0.6111, 0.7755], ["O", 0.9914, 0.2467, 0.7552], ["O", 0.0432, 0.7505, 0.8054], ["O", 0.4701, 0.7655, 0.8656], ["O", 0.5474, 0.6566, 0.6916], ["O", 0.5984, 0.8733, 0.6077], ["Hf", 0.1258, 0.6297, 0.9065], ["O", 0.7735, 0.6821, 0.6424], ["Hf", 0.32, 0.9336, 0.6478], ["Hf", 0.2269, 0.2519, 0.6295], ["O", 0.468, 0.2427, 0.7799], ["O", 0.4379, 0.9026, 0.6993], ["O", 0.7247, 0.2745, 0.808], ["Hf", 0.0121, 0.4395, 0.5914], ["O", 0.7613, 0.2993, 0.726], ["Mg", 0.3804, 0.3956, 0.9081], ["O", 0.1467, 0.1007, 0.6067], ["Hf", 0.6451, 0.7972, 0.6638], ["O", 0.7168, 0.7709, 0.8823], ["Hf", 0.8858, 0.3819, 0.9119], ["Hf", 0.8732, 0.3805, 0.7801], ["O", 0.7779, 0.5157, 0.8757], ["Hf", 0.3652, 0.8887, 0.9062], ["Mg", 0.8582, 0.886, 0.905], ["Hf", 0.7577, 0.4829, 0.5075], ["O", 0.5538, 0.1879, 0.9639], ["O", 0.4135, 0.082, 0.6257], ["Hf", 0.4092, 0.6198, 0.8286], ["O", 0.5069, 0.5169, 0.8838], ["Hf", 0.1197, 0.1005, 0.7388], ["O", 0.9215, 0.4676, 0.7248], ["Mg", 0.6281, 0.6172, 0.7544], ["O", 0.9649, 0.2594, 0.9519], ["Hf", 0.1242, 0.9057, 0.8321], ["Mg", 0.5907, 0.6664, 0.9123], ["Mg", 0.7324, 0.5161, 0.6198], ["Mg", 0.1388, 0.7799, 0.6802], ["Hf", 0.5557, 0.2554, 0.6331], ["O", 0.3569, 0.8751, 0.5854], ["O", 0.51, 0.2499, 0.8697], ["O", 0.1134, 0.6086, 0.4694], ["O", 0.1758, 0.9656, 0.691], ["O", 0.6121, 0.146, 0.5793], ["O", 0.872, 0.8667, 0.4735], ["O", 0.0777, 0.6875, 0.9679], ["O", 0.3682, 0.3795, 0.4828], ["O", 0.2512, 0.7437, 0.5158], ["O", 0.7905, 0.7004, 0.7315], ["O", 0.9956, 0.9973, 0.7792], ["Hf", 0.6383, 0.1849, 0.7519], ["O", 0.9944, 0.5151, 0.8103], ["O", 0.8219, 0.4865, 0.5664], ["O", 0.8202, 0.4676, 0.9649], ["O", 0.361, 0.5726, 0.5883], ["O", 0.7323, 0.2882, 0.8956], ["O", 0.2098, 0.7903, 0.8826], ["O", 0.8936, 0.8625, 0.978], ["O", 0.2312, 0.1953, 0.5037], ["O", 0.5769, 0.4465, 0.6362], ["O", 0.7686, 0.2577, 0.6332], ["O", 0.5121, 0.5001, 0.7966], ["Mg", 0.3446, 0.4133, 0.5539], ["O", 0.516, 0.9927, 0.8882], ["Hf", 0.9078, 0.6281, 0.6879], ["O", 0.2317, 0.9524, 0.777], ["Hf", 0.8046, 0.1756, 0.5731], ["O", 0.3012, 0.7058, 0.7799], ["O", 0.1337, 0.8492, 0.6185], ["O", 0.7663, 0.0554, 0.7699], ["O", 0.7449, 0.6626, 0.4931], ["O", 0.9578, 0.8382, 0.6881], ["Hf", 0.4256, 0.5606, 0.6527], ["Hf", 0.2382, 0.7151, 0.5818], ["Hf", 0.3317, 0.3221, 0.7429], ["O", 0.0534, 0.4566, 0.894], ["O", 0.6301, 0.1156, 0.47], ["O", 0.2999, 0.9575, 0.9619], ["O", 0.7372, 0.0328, 0.8579], ["O", 0.4743, 0.772, 0.9515], ["O", 0.3066, 0.7238, 0.6549], ["O", 0.4904, 0.9997, 0.799], ["Hf", 0.882, 0.1031, 0.8225], ["O", 0.9602, 0.2767, 0.8423], ["O", 0.9577, 0.2686, 0.5677], ["Mg", 0.0942, 0.1693, 0.5412], ["O", 0.9607, 0.7091, 0.888], ["Hf", 0.8439, 0.8877, 0.7426], ["Hf", 0.0157, 0.9872, 0.637], ["Hf", 0.1362, 0.37, 0.8375], ["O", 0.7099, 0.927, 0.7019], ["O", 0.2444, 0.2101, 0.7007], ["O", 0.9291, 0.4548, 0.485], ["O", 0.9812, 0.9861, 0.8645]]}, "structure_after_r2scan": {"lattice_angstrom": [[10.88, 0.0, 0.0], [0.0, 10.88, 0.0], [0.0, 0.0, 29.927]], "sites_fractional": [["Si", 0.9667, 0.9817, 0.4605], ["Si", 0.2723, 0.2664, 0.4581], ["Si", 0.0131, 0.517, 0.4431], ["Si", 0.2151, 0.7196, 0.4607], ["Si", 0.5227, 0.0162, 0.4567], ["Si", 0.7282, 0.2265, 0.4545], ["Si", 0.4803, 0.4699, 0.4588], ["Si", 0.7797, 0.7595, 0.4499], ["Si", 0.1319, 0.3681, 0.4088], ["Si", 0.3799, 0.1264, 0.4119], ["Si", 0.1229, 0.8783, 0.4163], ["Si", 0.3733, 0.6235, 0.416], ["Si", 0.6224, 0.3734, 0.4096], ["Si", 0.8744, 0.1227, 0.4104], ["Si", 0.6243, 0.869, 0.4116], ["Si", 0.8828, 0.6336, 0.3995], ["Si", 1.0, 0.2475, 0.3643], ["Si", 0.2495, 1.0, 0.367], ["Si", 0.0114, 0.7623, 0.3613], ["Si", 0.2535, 0.5005, 0.3648], ["Si", 0.4997, 0.2475, 0.3632], ["Si", 0.747, 0.9984, 0.3644], ["Si", 0.4969, 0.7465, 0.3661], ["Si", 0.7485, 0.5001, 0.3629], ["Si", 0.125, 0.125, 0.3181], ["Si", 0.375, 0.375, 0.3181], ["Si", 0.125, 0.625, 0.3181], ["Si", 0.375, 0.875, 0.3181], ["Si", 0.625, 0.125, 0.3181], ["Si", 0.875, 0.375, 0.3181], ["Si", 0.625, 0.625, 0.3181], ["Si", 0.875, 0.875, 0.3181], ["Si", 0.0, 0.0, 0.2727], ["Si", 0.25, 0.25, 0.2727], ["Si", 0.0, 0.5, 0.2727], ["Si", 0.25, 0.75, 0.2727], ["Si", 0.5, 0.0, 0.2727], ["Si", 0.75, 0.25, 0.2727], ["Si", 0.5, 0.5, 0.2727], ["Si", 0.75, 0.75, 0.2727], ["Si", 0.125, 0.375, 0.2272], ["Si", 0.375, 0.125, 0.2272], ["Si", 0.125, 0.875, 0.2272], ["Si", 0.375, 0.625, 0.2272], ["Si", 0.625, 0.375, 0.2272], ["Si", 0.875, 0.125, 0.2272], ["Si", 0.625, 0.875, 0.2272], ["Si", 0.875, 0.625, 0.2272], ["Si", 0.0, 0.25, 0.1818], ["Si", 0.25, 0.0, 0.1818], ["Si", 0.0, 0.75, 0.1818], ["Si", 0.25, 0.5, 0.1818], ["Si", 0.5, 0.25, 0.1818], ["Si", 0.75, 0.0, 0.1818], ["Si", 0.5, 0.75, 0.1818], ["Si", 0.75, 0.5, 0.1818], ["Si", 0.125, 0.125, 0.1363], ["Si", 0.375, 0.375, 0.1363], ["Si", 0.125, 0.625, 0.1363], ["Si", 0.375, 0.875, 0.1363], ["Si", 0.625, 0.125, 0.1363], ["Si", 0.875, 0.375, 0.1363], ["Si", 0.625, 0.625, 0.1363], ["Si", 0.875, 0.875, 0.1363], ["Si", 0.9978, 0.0014, 0.092], ["Si", 0.2474, 0.2548, 0.0905], ["Si", 0.9995, 0.5005, 0.0883], ["Si", 0.2496, 0.749, 0.0898], ["Si", 0.5015, 0.0002, 0.089], ["Si", 0.7493, 0.2492, 0.0887], ["Si", 0.4986, 0.5006, 0.091], ["Si", 0.7479, 0.7508, 0.0912], ["Si", 0.1252, 0.3766, 0.0404], ["Si", 0.3731, 0.1299, 0.0459], ["Si", 0.1217, 0.8776, 0.047], ["Si", 0.3731, 0.6212, 0.0432], ["Si", 0.6225, 0.3791, 0.044], ["Si", 0.8763, 0.1206, 0.0432], ["Si", 0.627, 0.8715, 0.0423], ["Si", 0.869, 0.6279, 0.0445], ["Si", 0.0218, 0.2238, 0.9983], ["Si", 0.2276, 0.0223, 0.0039], ["Si", 0.9853, 0.7662, 0.0019], ["Si", 0.2723, 0.4815, 0.9937], ["Si", 0.4798, 0.2703, 0.0003], ["Si", 0.7798, 0.9686, 0.998], ["Si", 0.515, 0.7272, 0.9988], ["Si", 0.7272, 0.5223, 0.9984], ["O", 0.0709, 0.3559, 0.6448], ["O", 0.3624, 0.4687, 0.6937], ["O", 0.3794, 0.3731, 0.9767], ["O", 0.4839, 0.9815, 0.5076], ["O", 0.2044, 0.4601, 0.7725], ["O", 0.0642, 0.651, 0.7111], ["Hf", 0.6241, 0.1186, 0.907], ["O", 0.2717, 0.0216, 0.8614], ["O", 0.5184, 0.7539, 0.7852], ["Hf", 0.3862, 0.8838, 0.7596], ["Hf", 0.9075, 0.3336, 0.6783], ["O", 0.3977, 0.3416, 0.608], ["Hf", 0.5999, 0.8705, 0.8376], ["O", 0.9783, 0.1412, 0.6839], ["O", 0.7285, 0.0131, 0.9498], ["O", 0.7536, 0.2805, 0.5056], ["Hf", 0.4866, 0.0151, 0.5727], ["O", 0.7704, 0.811, 0.8044], ["O", 0.1844, 0.3671, 0.5717], ["O", 0.6178, 0.6207, 0.9775], ["Hf", 0.8139, 0.6466, 0.8376], ["O", 0.214, 0.2279, 0.7885], ["O", 0.1274, 0.1223, 0.9853], ["Hf", 0.5966, 0.4079, 0.8325], ["O", 0.547, 0.2207, 0.6894], ["O", 0.7081, 0.5341, 0.7904], ["O", 0.2114, 0.5707, 0.8449], ["O", 0.9006, 0.509, 0.6404], ["O", 0.2421, 0.5288, 0.9421], ["Hf", 0.3636, 0.1602, 0.8284], ["O", 0.992, 0.051, 0.5064], ["O", 0.0923, 0.614, 0.5808], ["O", 0.5565, 0.4872, 0.5056], ["O", 0.8668, 0.0463, 0.5983], ["O", 0.2697, 0.3085, 0.8638], ["Hf", 0.1114, 0.6316, 0.7739], ["O", 0.0008, 0.3041, 0.7439], ["O", 0.0384, 0.7883, 0.796], ["O", 0.4413, 0.7608, 0.8634], ["O", 0.5387, 0.6898, 0.6875], ["O", 0.5839, 0.9111, 0.613], ["Hf", 0.1033, 0.6369, 0.9023], ["O", 0.763, 0.7178, 0.6383], ["Hf", 0.3067, 0.9466, 0.6467], ["Hf", 0.2318, 0.2623, 0.6262], ["O", 0.4591, 0.2336, 0.7726], ["O", 0.4302, 0.9245, 0.6983], ["O", 0.7033, 0.2819, 0.8008], ["Hf", 0.0144, 0.4508, 0.5861], ["O", 0.7701, 0.2737, 0.723], ["Mg", 0.3557, 0.4081, 0.9084], ["O", 0.1327, 0.1166, 0.6046], ["Hf", 0.6421, 0.8344, 0.6675], ["O", 0.6849, 0.7344, 0.8777], ["Hf", 0.8771, 0.3695, 0.9065], ["Hf", 0.8514, 0.3863, 0.775], ["O", 0.7516, 0.4747, 0.8668], ["Hf", 0.3464, 0.8889, 0.905], ["Mg", 0.8508, 0.8832, 0.9038], ["Hf", 0.7519, 0.4853, 0.5034], ["O", 0.5442, 0.2071, 0.9572], ["O", 0.3784, 0.1039, 0.6213], ["Hf", 0.3843, 0.6242, 0.8215], ["O", 0.479, 0.5139, 0.876], ["Hf", 0.1084, 0.1339, 0.7352], ["O", 0.8556, 0.4922, 0.7189], ["Mg", 0.6183, 0.6406, 0.7473], ["O", 0.9662, 0.2706, 0.9514], ["Hf", 0.1154, 0.9297, 0.8292], ["Mg", 0.5524, 0.6547, 0.9107], ["Mg", 0.7356, 0.5539, 0.6125], ["Mg", 0.1262, 0.7948, 0.6806], ["Hf", 0.5657, 0.2932, 0.6308], ["O", 0.3487, 0.8906, 0.584], ["O", 0.5137, 0.2405, 0.8622], ["O", 0.1114, 0.6105, 0.467], ["O", 0.1651, 0.987, 0.6902], ["O", 0.6042, 0.1705, 0.5797], ["O", 0.8695, 0.8674, 0.4698], ["O", 0.0602, 0.6959, 0.9629], ["O", 0.3636, 0.3822, 0.479], ["O", 0.2478, 0.7552, 0.512], ["O", 0.7621, 0.7388, 0.7249], ["O", 0.9953, 0.0369, 0.7818], ["Hf", 0.6363, 0.1667, 0.7445], ["O", 0.9665, 0.5337, 0.803], ["O", 0.8194, 0.4944, 0.5616], ["O", 0.7934, 0.4617, 0.9554], ["O", 0.3585, 0.5953, 0.5855], ["O", 0.7756, 0.2181, 0.8874], ["O", 0.1868, 0.8023, 0.8798], ["O", 0.8842, 0.8648, 0.9766], ["O", 0.2264, 0.1963, 0.5011], ["O", 0.5827, 0.4828, 0.6332], ["O", 0.7702, 0.2905, 0.6286], ["O", 0.467, 0.4847, 0.7884], ["Mg", 0.3473, 0.4335, 0.5522], ["O", 0.5069, 0.9797, 0.8894], ["Hf", 0.8871, 0.6536, 0.6851], ["O", 0.2357, 0.9819, 0.7765], ["Hf", 0.8004, 0.1957, 0.5707], ["O", 0.2823, 0.7217, 0.7747], ["O", 0.1225, 0.8631, 0.6183], ["O", 0.7617, 0.0569, 0.7813], ["O", 0.7387, 0.6633, 0.4884], ["O", 0.9446, 0.8616, 0.6898], ["Hf", 0.4218, 0.5862, 0.6498], ["Hf", 0.2313, 0.7324, 0.578], ["Hf", 0.3319, 0.35, 0.7419], ["O", 0.034, 0.4612, 0.8878], ["O", 0.6313, 0.1174, 0.4652], ["O", 0.289, 0.96, 0.9604], ["O", 0.7282, 0.9948, 0.8638], ["O", 0.4556, 0.768, 0.9506], ["O", 0.2952, 0.7395, 0.6546], ["O", 0.488, 0.9964, 0.799], ["Hf", 0.8611, 0.1117, 0.8347], ["O", 0.9537, 0.2871, 0.8326], ["O", 0.9563, 0.2814, 0.5615], ["Mg", 0.0886, 0.1698, 0.5385], ["O", 0.9376, 0.7093, 0.882], ["Hf", 0.8382, 0.9071, 0.748], ["Hf", 0.0074, 0.0077, 0.6367], ["Hf", 0.1271, 0.3802, 0.8298], ["O", 0.6979, 0.9744, 0.7092], ["O", 0.2422, 0.2379, 0.6987], ["O", 0.9205, 0.4574, 0.4794], ["O", 0.9732, 0.9931, 0.8675]]}, "definitions": "The barrier for holes is the channel's valence edge less the insulator's, and that for electrons is the insulator's conduction edge less the channel's. By our own rule, the glass's valence edge passes over one filled level for every 20 anions, which in oxides usually puts it 0.2 to 0.7 eV under the highest, and with nitrogen can put it further. Its conduction edge passes over up to as many empty levels that are spread over fewer than ten atoms.", "run_times": ["r²SCAN and HSE06 on the channel's crystal in our DFT code (8 atoms): 26 s on 16 vCPUs (Intel Xeon).", "melt, quench and vibrations of the glass with PET-MAD, 6 runs (98 atoms): 1,162 to 2,651 s each on 4 vCPUs (AMD EPYC, Intel Xeon).", "r²SCAN relaxation of the glass in our DFT code, 6 runs (98 atoms): 187 to 298 s each on 16 vCPUs (AMD EPYC).", "levels of the glass in our DFT code, once with HSE06 and twice with dielectric-dependent PBE0, 6 runs (98 atoms): 358 to 426 s each on 16 vCPUs (AMD EPYC).", "melt and quench of the insulator on the channel with PET-MAD, 10 runs (216 atoms): 717 to 1,215 s each on 16 vCPUs (AMD EPYC, Intel Xeon).", "r²SCAN relaxation of the stack in our DFT code, 10 runs (216 atoms): 126 to 201 s each on 16 vCPUs (AMD EPYC, Intel Xeon)."]}